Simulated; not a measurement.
{"formula": "CsK2HgCl5", "space_group": "Immm", "property": "refractive index and optical absorption", "method": {"name": "r²SCAN+rVV10 by independent particles, moved to HSE06's gap, without excitons, local fields, phonons or spin–orbit coupling", "program": "dft", "known_error": "In our tests on 54 crystals with direct gaps over 1.2 eV, it missed the refractive index measured below the gap by 3% on average, while Abbe numbers were about a quarter too high, and absorption near the edge was often only half the measured."}, "notes": ["If p, d or f levels of Hg form a band edge, spin–orbit coupling mixes them, which can brighten a weak or forbidden transition, though not one that parity forbids, and can shrink the spread between polarisations.", "The onsets share the error of HSE06's gap. In our tests on 150 semiconductors to which it gave 1 to 4 eV, HSE06 missed the measured gap by 0.3 eV on average, and was up to about 1 eV too narrow in ionic ones.", "The remaining notes are on the crystal's structure and ground state.", "The gap of a halide in r²SCAN+rVV10 is typically 25 to 35% too narrow, by our tests."], "structure": {"cell": {"a": 5.122, "b": 7.439, "c": 14.842}, "sites": [["Cs", "2a", 0, 0, 0], ["K", "4j", 0.5, 0, 0.295], ["Hg", "2c", 0.5, 0.5, 0], ["Cl", "2d", 0.5, 0, 0.5], ["Cl", "8l", 0, 0.2457, 0.3673]], "relaxed_in": "r²SCAN+rVV10", "starting_structure": "a calculated one from the Alexandria database"}, "values": {"refractive_index_at_long_wavelengths": 1.71, "electronic_permittivity": 2.93, "refractive_index_at_589_nm": 1.75, "refractive_index_at_589_nm_by_polarisation": {"along a": 1.79, "along b": 1.72, "along c": 1.74}, "birefringence_at_long_wavelengths": 0.053, "birefringence_at_589_nm": 0.063, "abbe_number": 26, "onset_of_direct_absorption_at_1_per_μm_eV": 4.02, "onset_above_band_gap_eV": 0.81, "onset_of_direct_absorption_at_10_per_μm_eV": 4.69, "direct_absorption_at_589_nm_per_μm": 0, "efficiency_of_an_ideal_solar_cell_0.5_μm_thick_by_direct_absorption_percent": 0.0}, "ground_state": {"method": "r²SCAN+rVV10", "program": "dft", "energy_above_hull_meV_per_atom": 26, "magnetic_order": "none"}, "notes_on_the_results": {"notes": ["Every transition is moved up by 0.81 eV, which makes the least direct gap 3.57 eV, as in HSE06. The band gap in HSE06 is 3.21 eV, and without phonons nothing is absorbed between the two.", "The transition across r²SCAN+rVV10's least direct gap, at Γ, is forbidden or nearly so: its Kane energy 2|p|²/m is under 0.01 eV. The first transition at that point whose mean Kane energy is 1 eV or more lies 0.87 eV higher.", "Direct absorption that is under 1 per μm, but can still matter in a thick piece, begins at the least direct gap of 3.57 eV.", "Some polarisation reaches 1 per μm at 3.99 eV, and at 4.42 eV all of them do, a spread of 0.44 eV. By axis, it is first reached at 4.42 eV along a, 3.99 eV along b and 4.19 eV along c.", "Up to 11 eV, the mean ε₂, smoothed by 0.1 eV, has peaks of 2.8 at 5.0 eV, 1.4 at 6.3 eV, 2.9 at 8.5 eV and 3.4 at 10.5 eV."]}, "run_times": {"this_property": ["HSE06 single point with band energies (9 atoms, 45 k-points, bands at 5 k-points): 27 s on 16 vCPUs (Intel Xeon).", "r²SCAN+rVV10 single point with independent-particle optics (9 atoms, 72 k-points, 36-point k-mesh for the optics, 91 bands, k·p interpolation between the k-points): 66 s on 4 vCPUs (Intel Xeon).", "r²SCAN+rVV10 single point with independent-particle optics (9 atoms, 72 k-points, 1 k-point for the optics, 21 empty bands): 41 s on 4 vCPUs (Intel Xeon).", "Together these used 14 vCPU-minutes."]}}